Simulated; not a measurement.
{"material": "P6₃/mmc Hf₃Al₃C₅(0001) on P3₁21 IrGe₄(10-11)", "family": "joints between two conductors", "design": {"substrate": "IrGe4", "film": "Hf3Al3C5", "fit": 1}, "method": "One abrupt interface between two stoichiometric slabs in vacuum, at 0 K, with the film strained to the substrate. Indices are on the axes of each space group's standard setting. Each crystal was relaxed beforehand in r²SCAN+rVV10 in VASP. The learned potential PET-MAD ranked its faces and endings, and with D3 chose the arrangement, and but for magnetic metals and some other magnets set the film's thinning and inner displacements and each slab's far face, which DFT holds as they are. r²SCAN+rVV10 in our DFT code (PAW, 480 eV, dipole correction) relaxed up to 6 Å on each side of the interface, and the same atoms of each slab alone, for up to three pairs of endings. The values are those of the pair with the highest work of separation less the cost of its two cuts, which is the potential's less what the bare slabs gain in DFT.", "check_against_measurements": {"summary": "The works were compared with published values for 30 pairs. The 6 pairs of solid elements, whose values rest on estimated surface energies, were 0.27 J/m² off (root mean square), but the 24 of a metal on a carbide, nitride or boride, mostly measured as liquid drops and then raised by 28% (the median by which the solid metals' calculated surface energies exceed their liquids' measured surface tensions), were 1.3 J/m² too high on average, and their differences hardly beat predicting none (1.15 against 1.26 J/m²). The work functions of 41 faces, nearly all of elements, were 0.31 eV off, and 0.11 eV too low on average. Works between other compounds, and the distance, are unchecked. About a fifth of the library was added after this comparison: most of its magnets, ordered alloys and semimetals, every crystal of over 24 atoms, and those with Pr, Nd or a noble gas.", "properties": {"work of separation": {"bar": "missed, with an error in a change of 1.18 J/m², against a bar of 0.45 and 1.44 for predicting no change", "least_change_taken_as_resolved": "1.45 J/m²"}, "contact potential": {"bar": "missed, with an error in a change of 0.41 eV, against a bar of 0.30 and 0.82 for predicting no change", "least_change_taken_as_resolved": "0.45 eV"}}}, "warnings": ["Nothing tests how far the two crystals would react in time, or whether this interface could be grown. Other faces, endings or oxygen contents can give very different values."], "caution": "Some of these results are doubtful; see the notes after them.", "substrate": {"formula": "IrGe4", "space_group": "P3_121", "lattice_lengths_A": [6.206, 6.206, 7.779], "face": "(10-11)", "cells_in_the_ending": 1, "outer_planes_before_relaxing": "Ge₃, Ge at 0.5 Å, Ir₃ at 1.1 Å, Ge at 1.7 Å", "on_the_relaxed_bare_face": "each element's outermost atom lies at a depth of 0.0 Å for Ge and 1.0 Å for Ir", "bare_work_function_eV": 4.65}, "film": {"formula": "Hf3Al3C5", "space_group": "P6_3/mmc", "lattice_lengths_A": [3.312, 3.312, 27.327], "face": "(0001)", "cells_in_the_ending": 1, "outer_planes_before_relaxing": "Al, C at 0.7 Å, Hf at 2.2 Å", "on_the_relaxed_bare_face": "each element's outermost atom lies at a depth of 0.0 Å for Al, 0.5 Å for C and 2.2 Å for Hf", "note": "The lattice lengths are the unstrained crystal's, and the bare levels the strained film's.", "bare_work_function_eV": 2.9}, "fit": "12 cells of Hf₃Al₃C₅(0001) on 2 of IrGe₄(10-11), with [1-210] along [2-1-1-3], in 117.4 Å² and 222 atoms; the film is strained by +4.2% and −1.2% in the plane and −0.7% along its normal", "values": {"work_of_separation_J_per_m2": 2.25, "shortest_distance_across_A": 2.44, "contact_potential_eV": -1.75}, "standard_errors": {}, "definitions": {"work_of_separation_J_per_m2": "The energy to part the interface into two relaxed slabs, with the film still strained.", "shortest_distance_across_A": "The shortest distance between an atom of the substrate and one of the film.", "contact_potential_eV": "The film's work function less the substrate's, on the bare faces that join."}, "search": ["the learned potential PET-MAD, with D3's dispersion, relaxed 64 placings of 4 pairs of endings, and has a work of separation of 2.27 J/m² for this one", "IrGe₄ ends, before relaxing and in one cell of its face, in Ge₃, Ge at 0.5 Å, Ir₃ at 1.1 Å, Ge at 1.7 Å", "Hf₃Al₃C₅ ends, before relaxing and in one cell of its face, in Al, C at 0.7 Å, Hf at 2.2 Å"], "other_endings": ["in the same DFT with IrGe₄ ending in Ge₄, Ge₃ at 1.2 Å, Ge at 1.6 Å, Ir₃ at 2.2 Å, which ranks 0.15 J/m² behind: contact potential −1.90 eV and work of separation 2.09 J/m², with a bare work function of 4.80 eV for IrGe₄ and Al–Ge nearest across (its joined cell's furthest atom, of Ge, moved 0.56 Å)", "in the same DFT with Hf₃Al₃C₅ ending in AlC, Al at 2.0 Å, C at 2.7 Å, which ranks 1.11 J/m² behind: contact potential −0.22 eV and work of separation 1.16 J/m², with a bare work function of 4.43 eV for Hf₃Al₃C₅ and C–Ge nearest across (its joined cell's furthest atom, of Ge, moved 0.97 Å)"], "bonding": "shortest distance across 2.44 Å (Al–Ge, the film's atom first); contacts within 1.17 times their covalent radii and 0.7 Å of both atoms' shortest: Al–Ge 8.5 per nm² at 2.44–2.73 Å, Al–Ir 2.6 per nm² at 2.68–3.06 Å", "structure": {"cell_A": [[3.103, 9.455, 0.0], [-12.412, 0.0, 0.0], [0.0, 0.0, 40.32]], "symbols": "Ge Ge Ge Ge Ge Ge Ge Ge Ir Ir Ir Ge Ge Ge Ge Ge Ge Ge Ge Ge Ge Ge Ge Ir Ir Ir Ge Ge Ge Ge Ge Ge Ge Ge Ge Ge Ge Ge Ir Ir Ir Ge Ge Ge Ge Ge Ge Ge Ge Ge Ge Ge Ge Ir Ir Ir Ge Ge Ge Ge Ge Ge Ge Ge Ge Ge Ge Ge Ir Ir Ir Ge Ge Ge Ge Ge Ge Ge Ge Ge Ge Ge Ge Ir Ir Ir Ge Ge Ge Ge Al C Al C Hf C Hf C Hf C Al Al C Al C Hf C Hf C Hf C Al Al C Al C Hf C Hf C Hf C Al Al C Al C Hf C Hf C Hf C Al Al C Al C Hf C Hf C Hf C Al Al C Al C Hf C Hf C Hf C Al Al C Al C Hf C Hf C Hf C Al Al C Al C Hf C Hf C Hf C Al Al C Al C Hf C Hf C Hf C Al Al C Al C Hf C Hf C Hf C Al Al C Al C Hf C Hf C Hf C Al Al C Al C Hf C Hf C Hf C Al", "substrate_atoms": 90, "positions_from_the_learned_potential_A": [[-5.51, 6.22, 7.13], [-2.95, 8.84, 7.1], [-6.63, 8.54, 7.58], [-2.06, 1.26, 7.22], [-3.05, 6.46, 8.3], [-4.39, 3.15, 8.85], [-7.3, 4.59, 8.63], [-6.16, 1.35, 8.99], [-8.29, 8.57, 9.6], [-5.05, 5.45, 9.62], [-2.15, 2.45, 9.66], [-2.88, 0.07, 9.91], [-7.14, 6.59, 10.52], [-4.28, 7.71, 10.49], [-2.85, 4.74, 10.68], [-5.36, 0.25, 11.79], [-3.58, 2.27, 11.78], [-6.94, 2.28, 11.78], [-5.42, 4.32, 11.81], [-5.97, 9.37, 12.93], [-7.4, 6.29, 13.04], [-4.03, 7.41, 13.07], [-2.97, 4.5, 13.4], [-2.12, 2.18, 13.93], [-8.17, 8.53, 14.01], [-5.22, 5.43, 14.08], [-6.07, 3.12, 14.64], [-0.93, 0.19, 15.01], [-4.27, 1.3, 15.01], [-5.97, 7.7, 15.07], [-2.3, 3.3, 16.2], [-6.67, 5.43, 16.25], [-3.78, 5.37, 16.18], [-8.4, 7.4, 16.27], [-5.93, 2.85, 17.28], [-4.44, 9.1, 17.57], [-3.9, 0.82, 17.53], [-6.07, 7.47, 18.71], [-5.23, 5.13, 18.21], [-1.9, 2.23, 18.44], [-8.33, 8.53, 18.44], [-3.09, 6.2, 18.89], [-4.09, 3.08, 19.18], [-7.51, 4.47, 19.06], [-6.14, 1.06, 19.35], [0.69, 6.22, 7.13], [-9.16, 8.84, 7.1], [-0.42, 8.54, 7.58], [-8.26, 1.26, 7.22], [-9.26, 6.46, 8.3], [-10.6, 3.15, 8.85], [-1.09, 4.59, 8.63], [0.05, 1.35, 8.99], [-2.09, 8.57, 9.6], [1.16, 5.45, 9.62], [-8.35, 2.45, 9.66], [-9.09, 0.07, 9.91], [-0.94, 6.59, 10.52], [1.93, 7.71, 10.49], [-9.06, 4.74, 10.68], [-11.57, 0.25, 11.79], [-9.79, 2.27, 11.78], [-0.73, 2.28, 11.78], [0.78, 4.32, 11.81], [0.23, 9.37, 12.93], [-1.19, 6.29, 13.04], [2.17, 7.41, 13.07], [-9.18, 4.5, 13.4], [-8.33, 2.18, 13.93], [-1.97, 8.53, 14.01], [0.98, 5.43, 14.08], [0.12, 3.15, 14.62], [-7.16, 0.16, 14.98], [-10.5, 1.32, 14.96], [0.26, 7.73, 15.08], [-8.48, 3.33, 16.15], [-0.47, 5.49, 16.25], [-10.01, 5.42, 16.2], [-2.21, 7.4, 16.26], [0.24, 2.99, 17.26], [1.82, 9.26, 17.61], [-10.13, 0.89, 17.44], [0.25, 7.66, 18.84], [0.97, 5.27, 18.24], [-8.12, 2.1, 18.28], [-2.15, 8.41, 18.52], [-9.24, 6.26, 18.93], [-10.19, 3.24, 19.01], [-1.26, 4.55, 19.09], [0.27, 1.29, 19.27], [-7.86, 7.73, 33.22], [-7.42, 5.85, 33.02], [-7.43, 5.86, 31.06], [-7.86, 7.7, 30.17], [-9.32, 6.37, 28.78], [-7.43, 5.86, 27.5], [-7.86, 7.7, 26.18], [-9.33, 6.39, 24.84], [-7.43, 5.9, 23.59], [-7.84, 7.66, 22.17], [-9.32, 6.36, 21.38], [1.19, 6.94, 33.22], [1.63, 5.06, 33.02], [1.62, 5.07, 31.06], [1.19, 6.91, 30.17], [-0.27, 5.58, 28.78], [1.62, 5.07, 27.5], [1.18, 6.91, 26.17], [-0.28, 5.6, 24.82], [1.62, 5.08, 23.59], [1.18, 6.87, 22.15], [-0.21, 5.54, 21.29], [-2.17, 6.15, 33.22], [-1.73, 4.27, 33.02], [-1.74, 4.29, 31.06], [-2.17, 6.13, 30.17], [-3.63, 4.79, 28.78], [-1.74, 4.28, 27.5], [-2.17, 6.12, 26.16], [-3.63, 4.83, 24.82], [-1.74, 4.29, 23.53], [-2.14, 6.14, 22.07], [-3.67, 4.85, 21.32], [-5.53, 5.36, 33.22], [-5.09, 3.48, 33.02], [-5.1, 3.5, 31.06], [-5.53, 5.34, 30.17], [-6.99, 4.01, 28.78], [-5.1, 3.5, 27.5], [-5.52, 5.34, 26.18], [-6.99, 4.03, 24.85], [-5.1, 3.54, 23.59], [-5.51, 5.36, 22.16], [-7.0, 4.06, 21.41], [-8.9, 4.57, 33.22], [-8.46, 2.69, 33.02], [-8.46, 2.71, 31.06], [-8.9, 4.55, 30.17], [-10.35, 3.22, 28.78], [-8.46, 2.71, 27.5], [-8.89, 4.55, 26.19], [-10.37, 3.22, 24.83], [-8.45, 2.73, 23.6], [-8.91, 4.53, 22.23], [-10.37, 3.19, 21.41], [0.15, 3.79, 33.22], [0.59, 1.91, 33.02], [0.59, 1.92, 31.06], [0.16, 3.76, 30.17], [-1.3, 2.43, 28.78], [0.59, 1.92, 27.5], [0.15, 3.76, 26.17], [-1.31, 2.44, 24.81], [0.55, 1.91, 23.55], [0.14, 3.71, 22.14], [-1.36, 2.42, 21.21], [-3.21, 3.0, 33.22], [-2.77, 1.12, 33.02], [-2.78, 1.13, 31.06], [-3.21, 2.97, 30.17], [-4.67, 1.64, 28.78], [-2.77, 1.13, 27.5], [-3.2, 2.97, 26.17], [-4.66, 1.66, 24.82], [-2.77, 1.13, 23.53], [-3.2, 3.0, 22.14], [-4.69, 1.7, 21.39], [-6.57, 2.21, 33.22], [-6.13, 0.33, 33.02], [-6.14, 0.35, 31.06], [-6.57, 2.19, 30.17], [-8.03, 0.85, 28.78], [-6.14, 0.34, 27.5], [-6.56, 2.18, 26.18], [-8.03, 0.86, 24.83], [-6.14, 0.36, 23.55], [-6.57, 2.22, 22.21], [-8.04, 0.94, 21.28], [-9.93, 1.42, 33.22], [-6.39, 9.0, 33.02], [-6.4, 9.01, 31.06], [-9.93, 1.4, 30.17], [-11.39, 0.07, 28.78], [-6.39, 9.01, 27.5], [-9.93, 1.4, 26.17], [-11.4, 0.08, 24.82], [-6.39, 9.03, 23.55], [-9.92, 1.34, 22.11], [-8.26, 9.43, 21.29], [-0.88, 0.64, 33.22], [2.66, 8.21, 33.02], [2.66, 8.22, 31.06], [-0.88, 0.61, 30.17], [0.76, 8.73, 28.78], [2.66, 8.22, 27.5], [-0.88, 0.61, 26.17], [0.75, 8.75, 24.82], [2.63, 8.24, 23.56], [-0.9, 0.55, 22.09], [0.74, 8.68, 21.24], [-1.14, 9.3, 33.22], [-0.7, 7.42, 33.02], [-0.71, 7.44, 31.06], [-1.14, 9.28, 30.17], [-2.6, 7.95, 28.78], [-0.71, 7.43, 27.5], [-1.13, 9.27, 26.16], [-2.6, 7.97, 24.81], [-0.72, 7.44, 23.52], [-1.11, 9.29, 22.11], [-2.55, 8.03, 21.17], [-4.5, 8.51, 33.22], [-4.06, 6.63, 33.02], [-4.07, 6.65, 31.06], [-4.5, 8.49, 30.17], [-5.96, 7.16, 28.78], [-4.07, 6.65, 27.5], [-4.49, 8.49, 26.17], [-5.95, 7.18, 24.83], [-4.06, 6.69, 23.53], [-4.47, 8.52, 22.06], [-5.94, 7.2, 21.29]], "relaxed_positions_A": [[-5.51, 6.22, 7.13], [-2.95, 8.84, 7.1], [-6.63, 8.54, 7.58], [-2.06, 1.26, 7.22], [-3.05, 6.46, 8.3], [-4.39, 3.15, 8.85], [-7.3, 4.59, 8.63], [-6.16, 1.35, 8.99], [-8.29, 8.57, 9.6], [-5.05, 5.45, 9.62], [-2.15, 2.45, 9.66], [-2.88, 0.07, 9.91], [-7.14, 6.59, 10.52], [-4.28, 7.71, 10.49], [-2.85, 4.74, 10.68], [-5.36, 0.25, 11.79], [-3.58, 2.27, 11.78], [-6.94, 2.28, 11.78], [-5.42, 4.32, 11.81], [-5.97, 9.37, 12.93], [-7.4, 6.29, 13.04], [-4.03, 7.41, 13.07], [-2.97, 4.5, 13.4], [-2.12, 2.18, 13.93], [-8.17, 8.53, 14.01], [-5.22, 5.43, 14.08], [-6.05, 3.11, 14.64], [-0.93, 0.19, 15.04], [-4.27, 1.29, 15.01], [-5.97, 7.71, 15.04], [-2.34, 3.28, 16.19], [-6.64, 5.43, 16.26], [-3.76, 5.41, 16.2], [-8.39, 7.37, 16.26], [-5.92, 2.9, 17.28], [-4.42, 9.14, 17.51], [-3.86, 0.81, 17.52], [-6.03, 7.47, 18.61], [-5.19, 5.14, 18.27], [-1.87, 2.25, 18.48], [-8.3, 8.49, 18.42], [-3.06, 6.19, 18.89], [-4.11, 3.01, 19.15], [-7.47, 4.46, 19.05], [-6.16, 1.07, 19.33], [0.69, 6.22, 7.13], [-9.16, 8.84, 7.1], [-0.42, 8.54, 7.58], [-8.26, 1.26, 7.22], [-9.26, 6.46, 8.3], [-10.6, 3.15, 8.85], [-1.09, 4.59, 8.63], [0.05, 1.35, 8.99], [-2.09, 8.57, 9.6], [1.16, 5.45, 9.62], [-8.35, 2.45, 9.66], [-9.09, 0.07, 9.91], [-0.94, 6.59, 10.52], [1.93, 7.71, 10.49], [-9.06, 4.74, 10.68], [-11.57, 0.25, 11.79], [-9.79, 2.27, 11.78], [-0.73, 2.28, 11.78], [0.78, 4.32, 11.81], [0.23, 9.37, 12.93], [-1.19, 6.29, 13.04], [2.17, 7.41, 13.07], [-9.18, 4.5, 13.4], [-8.33, 2.18, 13.93], [-1.97, 8.53, 14.01], [0.98, 5.43, 14.08], [0.13, 3.13, 14.62], [-7.15, 0.17, 15.0], [-10.5, 1.33, 14.96], [0.26, 7.74, 15.05], [-8.49, 3.33, 16.15], [-0.45, 5.52, 16.24], [-10.0, 5.42, 16.2], [-2.19, 7.41, 16.27], [0.24, 3.04, 17.24], [1.83, 9.29, 17.58], [-10.08, 0.87, 17.41], [0.27, 7.67, 18.79], [0.99, 5.28, 18.28], [-8.13, 2.13, 18.31], [-2.15, 8.43, 18.55], [-9.21, 6.25, 18.94], [-10.23, 3.21, 19.0], [-1.24, 4.58, 19.04], [0.31, 1.25, 19.22], [-7.89, 7.77, 33.25], [-7.45, 5.89, 33.06], [-7.45, 5.9, 31.09], [-7.89, 7.75, 30.2], [-9.35, 6.41, 28.82], [-7.45, 5.9, 27.53], [-7.89, 7.74, 26.21], [-9.35, 6.42, 24.86], [-7.45, 5.92, 23.62], [-7.86, 7.69, 22.16], [-9.35, 6.37, 21.4], [1.16, 6.98, 33.25], [1.6, 5.1, 33.06], [1.6, 5.12, 31.09], [1.16, 6.96, 30.2], [-0.29, 5.62, 28.82], [1.6, 5.11, 27.53], [1.16, 6.95, 26.2], [-0.3, 5.63, 24.85], [1.59, 5.11, 23.61], [1.17, 6.9, 22.14], [-0.23, 5.56, 21.29], [-2.2, 6.19, 33.25], [-1.76, 4.31, 33.06], [-1.77, 4.33, 31.09], [-2.2, 6.17, 30.2], [-3.66, 4.84, 28.82], [-1.76, 4.33, 27.53], [-2.19, 6.16, 26.19], [-3.65, 4.86, 24.85], [-1.76, 4.32, 23.55], [-2.17, 6.16, 22.1], [-3.69, 4.87, 21.32], [-5.56, 5.41, 33.25], [-5.12, 3.53, 33.06], [-5.13, 3.54, 31.09], [-5.56, 5.38, 30.2], [-7.02, 4.05, 28.82], [-5.13, 3.54, 27.53], [-5.55, 5.38, 26.21], [-7.01, 4.06, 24.87], [-5.12, 3.57, 23.62], [-5.54, 5.38, 22.16], [-7.0, 4.07, 21.42], [-8.92, 4.62, 33.25], [-8.48, 2.74, 33.06], [-8.49, 2.75, 31.09], [-8.92, 4.59, 30.2], [-10.38, 3.26, 28.82], [-8.49, 2.75, 27.53], [-8.92, 4.58, 26.21], [-10.39, 3.25, 24.87], [-8.48, 2.75, 23.61], [-8.93, 4.54, 22.23], [-10.41, 3.21, 21.43], [0.13, 3.83, 33.25], [0.57, 1.95, 33.06], [0.56, 1.96, 31.09], [0.13, 3.81, 30.2], [-1.33, 2.47, 28.82], [0.56, 1.96, 27.53], [0.13, 3.79, 26.19], [-1.33, 2.47, 24.84], [0.52, 1.94, 23.58], [0.12, 3.73, 22.15], [-1.38, 2.41, 21.2], [-3.23, 3.04, 33.25], [-2.79, 1.16, 33.06], [-2.8, 1.18, 31.09], [-3.23, 3.02, 30.2], [-4.69, 1.69, 28.82], [-2.8, 1.17, 27.53], [-3.22, 3.01, 26.2], [-4.68, 1.69, 24.85], [-2.79, 1.17, 23.57], [-3.21, 3.02, 22.14], [-4.68, 1.72, 21.39], [-6.59, 2.25, 33.25], [-6.15, 0.37, 33.06], [-6.16, 0.39, 31.09], [-6.59, 2.23, 30.2], [-8.05, 0.9, 28.82], [-6.16, 0.39, 27.53], [-6.58, 2.22, 26.21], [-8.05, 0.89, 24.85], [-6.16, 0.4, 23.57], [-6.58, 2.23, 22.2], [-8.07, 0.95, 21.27], [-9.96, 1.47, 33.25], [-6.41, 9.04, 33.06], [-6.42, 9.06, 31.09], [-9.95, 1.44, 30.2], [-11.41, 0.11, 28.82], [-6.42, 9.05, 27.53], [-9.96, 1.43, 26.2], [-11.42, 0.11, 24.84], [-6.42, 9.06, 23.59], [-9.94, 1.38, 22.14], [-8.3, 9.48, 21.33], [-0.91, 0.68, 33.25], [2.64, 8.25, 33.06], [2.63, 8.27, 31.09], [-0.9, 0.65, 30.2], [0.74, 8.78, 28.82], [2.63, 8.27, 27.53], [-0.91, 0.64, 26.2], [0.73, 8.78, 24.84], [2.61, 8.27, 23.59], [-0.92, 0.59, 22.12], [0.73, 8.72, 21.25], [-1.16, 9.35, 33.25], [-0.72, 7.47, 33.06], [-0.73, 7.48, 31.09], [-1.16, 9.32, 30.2], [-2.62, 7.99, 28.82], [-0.73, 7.48, 27.53], [-1.16, 9.31, 26.19], [-2.62, 8.0, 24.83], [-0.74, 7.48, 23.55], [-1.12, 9.32, 22.12], [-2.57, 8.04, 21.16], [-4.53, 8.56, 33.25], [-4.09, 6.68, 33.06], [-4.09, 6.69, 31.09], [-4.52, 8.53, 30.2], [-5.98, 7.2, 28.82], [-4.09, 6.69, 27.53], [-4.52, 8.52, 26.2], [-5.98, 7.21, 24.85], [-4.08, 6.72, 23.56], [-4.51, 8.53, 22.05], [-5.98, 7.21, 21.3]], "largest_force_eV_per_A": 0.035}, "notes_on_the_results": {"warnings": ["Hf₃Al₃C₅ has few states at its Fermi level, which its faces, strain or doping can therefore move, and it's calculated without spin–orbit coupling."]}, "run_times": ["structure search with the learned potential PET-MAD and D3 (222 atoms): 654 s on 16 vCPUs (AMD EPYC).", "r²SCAN+rVV10 relaxation of a slab in our DFT code, 7 runs (90 to 222 atoms): 136 to 1,777 s each on 16 vCPUs (Intel Xeon).", "r²SCAN+rVV10 single point of a slab in our DFT code, 3 runs (222 atoms): 358 to 535 s each on 60 vCPUs (AMD EPYC, Intel Xeon).", "r²SCAN+rVV10 single point of a slab in our DFT code, 4 runs (90 to 132 atoms): 178 to 397 s each on 16 vCPUs (Intel Xeon)."]}